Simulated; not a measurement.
{"title": "The resistivity that dilute O adds to Al2Ca", "method": "Plane-wave PAW DFT in our DFT code, at 570 eV with a Fermi–Dirac smearing of 0.1 eV. In a small cell of 96 sites, r²SCAN relaxed each defect from one or more shaken starts with no symmetry, and the lowest end was searched for lower electronic and magnetic states in each functional but LAK, which is run without spin, and only where r²SCAN finds no moment. A moment that gains under 0.01 eV is dropped. That form, and up to two within 0.2 eV of it, were then relaxed with their symmetry held in a large cell of 192 sites at the crystal's own lattice, which chose between them. The resistivity is that of a lone defect in the infinite metal, to all orders in the large cell's self-consistent potential (on 3×3×3 k-points), and is averaged over its equivalent sites and orientations. One at.% is one defect for each 100 of the crystal's atoms. PBEsol, RPBE and LAK take the same structure, scaled to their own volume of the crystal. It's the cold, dilute limit, with no phonons, clusters or Kondo effect, and with no spin–orbit coupling unless that is named.", "our tests": "In our r²SCAN tests on about ten symmetric defects in six good metals, a denser mesh or a smearing of 0.04 eV changed the resistivity by at most 2%, and a cell of half the size by at most 4% (or 5% for one very weak scatterer). On 28 impurities' places, about twice as many fresh starts of the same kinds found nothing lower by more than about 0.01 eV, but other kinds of start often did. The functionals' spread is no bound on the error. Every guest between the sites also had a separate search, which began with it in a host atom's place. That found a lower form for about one in twelve, all in compounds, and their records give that form or tell of it. About half of all the guests between the sites also had a wider search in VASP, which led to a form lower than ours for about 4% of them, so some of the rest probably have one too. Where H, B, C, N, O, F, P, S, Cl or Ar stands for a host atom, it was also searched from farther off that site. That found a lower form or pair at about one site in five, as their records say. Other guests had that search only in a few roomy hosts. About 600 of the searched sites also had a wider search in VASP, which led to a still lower form or pair at about 4% of them, so some of the rest probably have one too.", "lab check": "This method passed its lab check on elemental metals. The main method differed from the measured residual resistivities of 67 solutes and vacancies, in 12 elemental metals, by 30% on average, where our limit for passing is 35%. The 6 vacancies were off by a factor of 1.6 on average (5 too high), and the 12 solutes in cobalt by a factor of 1.6 on average (11 too low). The worst was a magnetic solute, too low by a factor of 4.9 in r²SCAN, but within a quarter in three other functionals. The main method differed from 6 less certain values, among them Ru's only two, by a factor of 2.3 on average. We found no measurement for Rh, Ir or a compound.", "host": {"formula": "Al2Ca", "structure": "C15", "space group": "Fd-3m (227)", "a, b and c in r²SCAN, Å": [7.984, 7.984, 7.984]}, "defects": [{"defect": "O between the sites", "the added resistivity in the dilute limit, in µΩ·cm per at.%, as a mean over directions": {"r²SCAN": 12.0, "PBEsol": 11.8, "RPBE": 11.3, "LAK": 12.1}, "the methods' range, as % of their mean": 7, "that resistivity from the small cell, in r²SCAN": {"relaxed": 12.1}, "the relaxed defect, in r²SCAN": {"nearest atoms' distances from it, Å (and those of their sites in the perfect crystal)": ["2 Al at 1.82 (1.69)", "1 Ca at 2.20 (2.06)"], "largest move of a host atom, Å": 0.17, "swelling of the crystal at a fixed number of sites, Å³, from the stress": 7.8, "Bader charge, e": -1.77, "host atoms' median Bader charges, e": {"Ca": 1.27, "Al": -0.64}}, "search": {"starts": 7, "of which ended in this form": 4, "next lowest ends, in r²SCAN": [{"eV higher, in the small cell": 0.58, "nearest atoms": {"Al": 3, "Ca": 1}, "shortest distance, Å": 1.9}]}}, {"defect": "O bound to a vacancy on the Ca site", "the added resistivity in the dilute limit, in µΩ·cm per at.%, as a mean over directions": {"r²SCAN": 16.2, "PBEsol": 15.9, "RPBE": 15.1, "LAK": 16.4}, "the methods' range, as % of their mean": 8, "that resistivity from the small cell, in r²SCAN": {"relaxed": 16.4, "with the host's atoms left on their sites": 15.3}, "the relaxed defect, in r²SCAN": {"nearest atoms' distances from it, Å (and those of their sites in the perfect crystal)": ["2 Al at 1.81 (1.71)", "1 Ca at 2.19 (2.17)"], "largest move of a host atom, Å": 0.17, "distance from the site's middle, Å": 3.25, "swelling of the crystal at a fixed number of sites, Å³, from the stress": 3.5, "Bader charge, e": -1.77, "host atoms' median Bader charges, e": {"Ca": 1.27, "Al": -0.63}}, "search": {"starts": 6, "of which ended in this form": 2, "next lowest ends, in r²SCAN": [{"eV higher, in the large cell": 0.16, "nearest atoms": {"Al": 2}, "shortest distance, Å": 1.81}, {"eV higher, in the small cell": 0.63, "nearest atoms": {"Al": 3}, "shortest distance, Å": 1.88}, {"eV higher, in the small cell": 1.03, "nearest atoms": {"Al": 3}, "shortest distance, Å": 1.89}]}}, {"defect": "O bound to a vacancy on the Al site", "the added resistivity in the dilute limit, in µΩ·cm per at.%, as a mean over directions": {"r²SCAN": 25.6, "PBEsol": 24.4, "RPBE": 23.8, "LAK": 26.0}, "the methods' range, as % of their mean": 9, "that resistivity from the small cell, in r²SCAN": {"relaxed": 25.6, "with the host's atoms left on their sites": 24.4}, "the relaxed defect, in r²SCAN": {"nearest atoms' distances from it, Å (and those of their sites in the perfect crystal)": ["2 Al at 1.82 (1.68)", "1 Ca at 2.23 (2.21)"], "largest move of a host atom, Å": 0.16, "distance from the site's middle, Å": 2.74, "swelling of the crystal at a fixed number of sites, Å³, from the stress": 7.3, "Bader charge, e": -1.78, "host atoms' median Bader charges, e": {"Ca": 1.27, "Al": -0.64}}, "search": {"starts": 6, "of which ended in this form": 3, "next lowest ends, in r²SCAN": [{"eV higher, in the small cell": 0.35, "nearest atoms": {"Al": 1, "Ca": 1}, "shortest distance, Å": 1.77}, {"eV higher, in the small cell": 1.57, "nearest atoms": {"Al": 1, "Ca": 2}, "shortest distance, Å": 1.79}, {"eV higher, in the small cell": 1.65, "nearest atoms": {"Al": 1, "Ca": 2}, "shortest distance, Å": 1.79}]}}], "where it sits": {"about": "Each place's energy over the lowest one's, in eV, with any host atom that it replaces returned to the crystal. Vibrations are left out, and this doesn't say how much dissolves. The energies depend on the host's chemical potentials, and are given at the two outer bounds, where one of its own point defects costs nothing. A compound that forms a second phase first can stop an eV or more short of either. A functional is left out if those defects lack it, or if in it they would form by themselves. A place that is lowest at both bounds is lowest at any composition, and otherwise these don't settle it.", "at the bound that is rich in Al": {"between the sites": {"r²SCAN": 0.0, "PBEsol": 0.0, "RPBE": 0.0}, "bound to a vacancy on the Ca site": {"r²SCAN": 0.46, "PBEsol": 0.72, "RPBE": 0.45}, "bound to a vacancy on the Al site": {"r²SCAN": 1.51, "PBEsol": 1.5, "RPBE": 1.33}}, "at the bound that is rich in Ca": {"between the sites": {"r²SCAN": 0.0, "PBEsol": 0.0, "RPBE": 0.0}, "bound to a vacancy on the Ca site": {"r²SCAN": 2.74, "PBEsol": 2.73, "RPBE": 2.4}, "bound to a vacancy on the Al site": {"r²SCAN": 0.37, "PBEsol": 0.5, "RPBE": 0.35}}, "halfway between those": {"between the sites": {"r²SCAN": 0.0, "PBEsol": 0.0, "RPBE": 0.0}, "bound to a vacancy on the Ca site": {"r²SCAN": 1.6, "PBEsol": 1.73, "RPBE": 1.43}, "bound to a vacancy on the Al site": {"r²SCAN": 0.94, "PBEsol": 1.0, "RPBE": 0.84}}}, "series": ["The resistivity of O between the sites in conductors for wiring", "The resistivity of foreign atoms between the sites of Al2Ca", "The resistivity of O in place of an atom in conductors for wiring", "The resistivity of foreign atoms on the Ca site of Al2Ca", "The resistivity of foreign atoms on the Al site of Al2Ca"], "structures, in r²SCAN": {"crystal": {"primitive vectors, Å": [[0.0, 3.9919, 3.9919], [3.9919, 0.0, 3.9919], [3.9919, 3.9919, 0.0]], "atoms, Å": ["Ca 0 0 0", "Ca 1.9959 1.9959 1.9959", "Al 4.9898 4.9898 4.9898", "Al 4.9898 2.9939 2.9939", "Al 2.9939 4.9898 2.9939", "Al 2.9939 2.9939 4.9898"], "supercell, in primitive vectors": [[-2, 2, -2], [2, -2, -2], [-2, -2, 2]]}, "O between the sites": {"place in the crystal, Å": [1.996, 1.996, -0.066], "nearest atoms, from there": ["O 0 0 0", "Al 1.079 -1.079 -0.988", "Al -1.079 1.079 -0.988", "Ca 0 0 2.199", "Ca 1.878 1.878 0.073", "Ca -1.878 -1.878 0.073", "Al -1.005 -1.005 -2.977", "Al 1.005 1.005 -2.977", "Al 3.062 -1.07 1.087", "Al 1.07 -3.062 1.087", "Al -1.07 3.062 1.087", "Al -3.062 1.07 1.087", "Al 3.039 -3.039 -0.921", "Al -3.039 3.039 -0.921", "Al -0.991 -2.994 3.064", "Al -2.994 -0.991 3.064", "Al 2.994 0.991 3.064", "Al 0.991 2.994 3.064", "Ca -0.008 4 -1.931", "Ca 0.008 -4 -1.931", "Ca -4 0.008 -1.931", "Ca 4 -0.008 -1.931", "Ca -1.998 1.998 -3.927", "Ca 1.998 -1.998 -3.927", "Ca -2.013 2.013 4.066", "Ca 2.013 -2.013 4.066"]}, "O bound to a vacancy on the Ca site": {"place in the crystal, Å": [0.0, 0.0, 0.0], "nearest atoms, from there": ["O -2.294 -0.129 -2.294", "Ca 1.896 1.9 1.896", "Ca 1.912 -1.9 -1.901", "Ca -1.901 -1.9 1.912", "Al 3.002 -1.016 1.015", "Al 1.015 -1.016 3.002", "Al 3.003 1.021 -1.02", "Al -1.02 1.021 3.003", "Al -1.011 -3.016 -1.011", "Ca -1.897 1.987 -1.897", "Al 1.026 3.012 -1.012", "Al -1.012 3.012 1.026", "Al 1.022 -3.011 1.022", "Al -0.93 -1.045 -3.045", "Al -3.045 -1.045 -0.93", "Al 1.05 1.03 -3.05", "Al -3.05 1.03 1.05", "Al 4.962 0.998 0.997", "Al 0.997 0.998 4.962", "Al 4.966 -0.995 -0.996", "Al -0.996 -0.995 4.966", "Al 0.988 -4.973 -0.999", "Al -0.999 -4.973 0.988", "Al 0.998 4.977 0.998", "Al -0.99 4.99 -0.99"]}, "O bound to a vacancy on the Al site": {"place in the crystal, Å": [4.99, 4.99, 4.99], "nearest atoms, from there": ["O 0.543 2.628 0.543", "Al -2.007 -0.031 -2.007", "Al -0.037 -2.005 -2.014", "Al -2.014 -2.005 -0.037", "Al 2.049 0.037 2.049", "Al 0.016 1.986 2.158", "Al 2.158 1.986 0.016", "Ca 1.001 -2.997 1.001", "Ca 3.014 -1.008 -1.01", "Ca -1.01 -1.008 3.014", "Ca -1.012 3.014 -1.012", "Ca -3.062 0.994 1.014", "Ca 1.014 0.994 -3.062", "Al -1.991 -3.986 2", "Al 2 -3.986 -1.991", "Al 3.988 -2.002 1.997", "Al 1.997 -2.002 3.988", "Al -1.99 2.001 -3.993", "Al -3.993 2.001 -1.99", "Al -3.992 -1.995 2.001", "Al 2.001 -1.995 -3.992", "Al -2.043 1.992 3.987", "Al 3.987 1.992 -2.043", "Al -2.09 4.028 2.069", "Al 2.069 4.028 -2.09", "Ca 0.98 4.925 0.98", "Ca -0.995 -4.978 -0.995"]}}, "run_times": ["r²SCAN relaxation of the perfect crystal in our DFT code (6 atoms): 15 s on 8 vCPUs (AMD EPYC).", "r²SCAN relaxations from several starts, without symmetry, in our DFT code, 3 runs (96 to 97 atoms): 1,821 to 7,077 s each on 16 vCPUs (AMD EPYC 9R45, Intel Xeon, Intel Xeon 6975P-C).", "r²SCAN search for lower electronic states in our DFT code, 3 runs (96 to 97 atoms): 338 to 654 s each on 16 vCPUs (AMD EPYC, Intel Xeon, Intel Xeon 6975P-C).", "PBEsol stresses of the perfect crystal, for its volume, in our DFT code (6 atoms): 22 s on 8 vCPUs (Intel Xeon).", "PBEsol search for lower electronic states in our DFT code, 3 runs (96 to 97 atoms): 269 to 340 s each on 16 vCPUs (Intel Xeon, Intel Xeon 6975P-C).", "RPBE stresses of the perfect crystal, for its volume, in our DFT code (6 atoms): 20 s on 8 vCPUs (Intel Xeon).", "RPBE search for lower electronic states in our DFT code, 3 runs (96 to 97 atoms): 245 to 441 s each on 16 vCPUs (AMD EPYC 9755, AMD EPYC 9R45).", "r²SCAN relaxation in our DFT code, 4 runs (192 to 193 atoms): 387 to 2,210 s each on 16 vCPUs (AMD EPYC, Intel Xeon, Intel Xeon 6975P-C).", "r²SCAN residual resistivity in our DFT code, 8 runs (96 to 193 atoms): 188 to 1,009 s each on 16 vCPUs (AMD EPYC, AMD EPYC 9755, Intel Xeon, Intel Xeon 6975P-C).", "PBEsol residual resistivity in our DFT code, 2 runs (192 to 193 atoms): 697 to 763 s each on 16 vCPUs (AMD EPYC 9755, Intel Xeon 6975P-C).", "RPBE residual resistivity in our DFT code, 3 runs (192 to 193 atoms): 624 to 893 s each on 16 vCPUs (AMD EPYC 9755, Intel Xeon 6975P-C).", "LAK stresses of the perfect crystal, for its volume, in our DFT code (6 atoms): 15 s on 8 vCPUs (Intel Xeon).", "LAK residual resistivity in our DFT code, in which at least one calculation stopped for want of memory, 3 runs: 351 to 679 s each on 16 vCPUs (Intel Xeon, Intel Xeon 6975P-C).", "LAK residual resistivity in our DFT code, 3 runs (192 to 193 atoms): 25 to 29 s each on one H100.", "r²SCAN single point on the perfect supercell in our DFT code, 2 runs (96 to 192 atoms): 16 to 31 s each on 16 vCPUs (AMD EPYC).", "PBEsol single point on the perfect supercell in our DFT code (192 atoms): 23 s on 16 vCPUs (AMD EPYC).", "RPBE single point on the perfect supercell in our DFT code (192 atoms): 28 s on 16 vCPUs (AMD EPYC).", "r²SCAN stresses of the perfect crystal, for its volume, in our DFT code (6 atoms): 16 s on 8 vCPUs (Intel Xeon).", "PBEsol residual resistivity in our DFT code, in which at least one calculation stopped for want of memory: 429 s on 16 vCPUs (Intel Xeon 6975P-C).", "PBEsol residual resistivity in our DFT code (192 atoms): 24 s on one H100."]}